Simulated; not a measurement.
{"formula": "Ba2MgIn3Sn4", "space_group": "P-4m2", "property": "Bader charges", "method": {"name": "r²SCAN, with Bader's analysis of the density", "program": "our DFT code", "known_error": "In our tests on over 100 crystals, our DFT code's and VASP's mean charges of an element differed by 0.01 e in the median, and by about 0.3 e at most, in perchlorates, where our DFT code's match a calculation with all the electrons."}, "notes": ["Sites are numbered by element in the order of the structure's list, and are given only where an element's atoms differ by 0.05 e or more.", "A Bader charge is not an oxidation state: in a salt it's usually smaller, and in an alloy it also counts how the atoms share the space.", "Our own script averages the atoms' charges, and gives any maximum of the density on a bond between two like atoms of a non-metal or metalloid to those atoms.", "Electrons between the atoms, as in an electride, count as an atom's unless the density has a maximum there.", "The values leave out spin–orbit coupling.", "The remaining notes are on the crystal's structure and ground state.", "r²SCAN puts grey tin, the reference for Sn, about 0.1 eV per atom too far below white tin, the metal (against the real difference in Mehl et al., arXiv:2010.07168). So a metal's formation energy can be about 0.1 eV too high for each Sn atom, as our fit to measured intermetallics also finds, with a wide scatter. That changes its energy above the hull only where elemental Sn is a competing phase."], "structure": {"cell": {"a": 5.257, "c": 11.284}, "sites": [["Ba", "2g", 0, 0.5, 0.2542], ["Mg", "1a", 0, 0, 0], ["In", "1b", 0.5, 0.5, 0], ["In", "2g", 0, 0.5, 0.6229], ["Sn", "1c", 0.5, 0.5, 0.5], ["Sn", "1d", 0, 0, 0.5], ["Sn", "2g", 0, 0.5, 0.8751]], "relaxed_in": "r²SCAN", "starting_structure": "a calculated one from the Alexandria database"}, "values": {"mean_charges_e": {"Ba": 1.3, "Mg": 1.37, "In": -0.09, "Sn": -0.92}, "charges_of_unlike_sites_e": {"Sn1": -0.51, "Sn2": -0.53, "Sn3": -1.32}, "mean_basin_volumes_Å3": {"Ba": 30.9, "Mg": 10.1, "In": 28.5, "Sn": 38.6}}, "ground_state": {"method": "r²SCAN", "program": "our DFT code", "energy_above_hull_meV_per_atom": 33, "magnetic_order": "none"}, "run_times": {"this_property": ["Our DFT code, r²SCAN single point with Bader charges (10 atoms, 294 k-points): 40 s on 4 vCPUs (AMD EPYC)."]}}